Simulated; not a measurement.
{"formula": "RbNa3Cu2P2", "space_group": "Pm", "property": "band gap", "method": {"name": "HSE06, without phonons or spin–orbit coupling, but for the values that name the coupling", "program": "dft", "known_error": "In our tests on 80 compounds of Cu or Ag, HSE06 missed the measured gap by 0.35 eV on average, and was usually too narrow."}, "notes": ["HSE06's band edges were sought on its k-mesh, at points where the ground state's bands lie at or near their edges, and where its own levels pointed to a narrower gap. So a place that symmetry doesn't fix is usually taken from those bands, and is only rough.", "Coordinates of k are in the reciprocal axes of the conventional cell."], "values": {"band_gap_eV": 1.2, "gap_type": "indirect", "valence_top_at": "near k = (0.2, 0, −0.53)", "conduction_bottom_at": "Γ", "least_direct_gap_eV": 1.56, "least_direct_gap_at": "Γ", "band_gap_with_spin_orbit_eV": 1.2}, "structure": {"cell": {"a": 5.54, "b": 5.294, "c": 6.28, "beta": 105.9}, "sites": [["Rb", "1a", 0, 0, 0], ["Na", "1a", 0.3613, 0, 0.6753], ["Na", "1b", 0.1046, 0.5, 0.3768], ["Na", "1b", 0.746, 0.5, 0.6713], ["Cu", "2c", 0.5637, 0.2573, 0.1884], ["P", "1a", 0.777, 0, 0.4531], ["P", "1b", 0.3497, 0.5, 0.9108]], "relaxed_in": "r²SCAN", "starting_structure": "a calculated one from the Open Quantum Materials Database"}, "ground_state": {"method": "r²SCAN", "program": "dft", "energy_above_hull_meV_per_atom": 54, "band_gap_eV": 0.69, "magnetic_order": "none"}, "notes_on_the_results": {"notes": ["Spin–orbit coupling doesn't change the gap in r²SCAN on this structure, and so is taken not to change HSE06's."]}, "run_times": {"this_property": ["HSE06 single point with band energies (8 atoms, 90 k-points, bands at 5 k-points): 27 s on 16 vCPUs (Intel Xeon).", "r²SCAN+SOC single point with band energies (8 atoms, 90 k-points, with a search for the band edges over many further k-points): 32 s on 16 vCPUs (Intel Xeon).", "Together these used 16 vCPU-minutes.", "Of these, the runs added for a study of the band edges with spin–orbit coupling (methods run: r²SCAN+SOC) used 8.5 vCPU-minutes.", "A calculation may also rest on runs that weren't added for it."]}}